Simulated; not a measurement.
{"material": "ZrO2 with Mg on 3.12% of the cation sites and Mo on 3.12% of the cation sites, stress-free", "wanted": "its permittivity, stiffness and piezoelectric constants", "series": ["Fluorite oxides with 1 Mg on cation sites and 1 Mo on cation sites, in a cell of 32 formula units, stress-free: the host changes", "ZrO2 with 1 X on cation sites and 1 Mo on cation sites, in a cell of 32 formula units, stress-free: the element X changes", "ZrO2 with n Mg on cation sites and n Mo on cation sites, in a cell of 32 formula units, stress-free: the number n changes"], "method": "Plane-wave PAW DFT in our DFT code, at 0 K, in a neutral periodic cell of 32 formula units, Zr30MgMoO64, with a smooth cutoff centred at 570 eV (510 in HSE06). Structures were searched with the learned potential PET-MAD, and relaxed on the forces of r²SCAN+rVV10. The cations are in one fixed quasi-random arrangement. The search for the tetragonal phase leans against forms in which Hf and Zr lose their eighth bond, so such a form can lie lower. The cell's edges are relaxed and its angles held, but for the monoclinic one. Values in r²SCAN, PBEsol, LDA and HSE06 are each relaxed again in that functional, on its own lattice. Gaps are between the last filled and the first empty level on four k-points that include Γ, after a search for lower electronic states. Optical permittivities and Born charges are by perturbation theory, on k-points that our DFT code refines. The ions' harmonic response, the stiffness and the Berry phases are by finite differences on the k-point (¼, ¼, ¼), and in HSE06 on those four points.", "definitions": "Permittivities are relative and at fixed strain, stiffnesses are at fixed field, and piezoelectric constants are the proper ones. All are those of one domain, with no part from moving walls, hopping defects or a change of phase. Axes 1, 2 and 3 are x, y and z, which lie along or near each cell's a, b and c. In the polar phase a is the long axis, and c points along the polarisation as counted from the fluorite structure. The tetragonal phase has a cell like the fluorite's, and its fourfold axis is that of its largest shift, which is usually a. d33f is along c, with the plane across it clamped. A mean is a third of the trace. The effective polar frequency is that at which one vibration with all the Born charges' strength would give the ions' part of the permittivity. The shifts are means along axis 3, for a field or a strain along it, and linearity is tested only there. Coordinations are Hoppe's effective ones.", "known_errors": ["Mean errors of r²SCAN+rVV10 against measurements at room temperature, with marks that were set beforehand: monoclinic and polar fluorites' static permittivity, 17% on 4 values (mark 25%); bulk yttria-stabilised zirconia's static permittivity, 21% on 4 values (mark 20%) and 44% on 1 change with doping, which misses; doped tetragonal and cubic films' static permittivity, 41% on 6 values (mark 25%), which misses; yttria-stabilised zirconia's optical permittivity, 9% on 1 value (mark 10%).", "For HfO2 and its alloys alone, the sizes were off by these amounts: static permittivity −31 to +145% (8 values).", "For ZrO2 and its alloys alone, the sizes were off by these amounts: static permittivity −11 to +27% (6 values); optical permittivity +9% (1 value).", "Laboratories differ by up to about half on these permittivities. Stiffnesses, piezoelectric constants, strained films and uncompensated vacancies weren't checked against measurements.", "Against denser k-meshes, in one or two doped cells, the semilocal permittivities, stiffnesses and e33 moved by 0.2% at most, and the shears' e by under 2%, but the one k-point splits tetragonal HfO2's two equal principal values by up to 6%.", "In 16 polar cells VASP, along our DFT code's patterns of shifts, differed on average by 2.9% in the ions' part of ε33, 3.7% in e33 and 0.6% in C33.", "In 3 doped hafnias, the standard deviation between two or three quasi-random arrangements was 0 to 2% in the monoclinic phase's mean static permittivity, 1 to 5% in the polar one's, 18 to 39% in the tetragonal one's and 7 to 43% in e33.", "In 5 doped zirconias, the standard deviation between two or three quasi-random arrangements was 0 to 1% in the monoclinic phase's mean static permittivity, 1 to 10% in the polar one's, 2 to 7% in the tetragonal one's and 3 to 32% in e33."], "phases": {"polar orthorhombic (Pca2₁)": {"mean_static_permittivity": {"r²SCAN+rVV10": 26.6, "r²SCAN": 28.2, "PBEsol": 27.9, "LDA": 25.7, "HSE06": 26.6}, "static_permittivity_11_22_33": {"r²SCAN+rVV10": [22.2, 28.0, 29.6], "r²SCAN": [22.6, 29.8, 32.1], "PBEsol": [23.6, 30.0, 30.1], "LDA": [22.2, 27.6, 27.3], "HSE06": [21.5, 28.3, 30.0]}, "mean_optical_permittivity": {"r²SCAN+rVV10": 5.14, "r²SCAN": 5.1, "PBEsol": 5.62, "LDA": 5.61, "HSE06": 4.68}, "e33_C_per_m2": {"r²SCAN+rVV10": -1.89, "r²SCAN": -2.05, "PBEsol": -1.74, "LDA": -1.85, "HSE06": -1.78}, "e31_C_per_m2": {"r²SCAN+rVV10": -2.42, "r²SCAN": -3.28, "PBEsol": -2.21, "LDA": -1.56, "HSE06": -2.91}, "e32_C_per_m2": {"r²SCAN+rVV10": -2.18, "r²SCAN": -2.48, "PBEsol": -2.01, "LDA": -1.8, "HSE06": -2.09}, "e15_C_per_m2": {"r²SCAN+rVV10": -0.35, "r²SCAN": -0.46, "PBEsol": -0.33, "LDA": -0.23, "HSE06": -0.49}, "e24_C_per_m2": {"r²SCAN+rVV10": 0.75, "r²SCAN": 0.7, "PBEsol": 0.79, "LDA": 0.8, "HSE06": 0.52}, "d33_pm_per_V": {"r²SCAN+rVV10": -2.9, "r²SCAN": -2.8, "PBEsol": -2.6, "LDA": -3.5, "HSE06": -2.4}, "d31_pm_per_V": {"r²SCAN+rVV10": -5.3, "r²SCAN": -10.0, "PBEsol": -4.8, "LDA": -1.9, "HSE06": -10.0}, "d32_pm_per_V": {"r²SCAN+rVV10": -3.3, "r²SCAN": -3.4, "PBEsol": -3.1, "LDA": -2.8, "HSE06": -2.4}, "d15_pm_per_V": {"r²SCAN+rVV10": -4.2, "r²SCAN": -6.4, "PBEsol": -4.3, "LDA": -2.6, "HSE06": -8.2}, "d24_pm_per_V": {"r²SCAN+rVV10": 9.0, "r²SCAN": 8.6, "PBEsol": 10.3, "LDA": 9.7, "HSE06": 6.5}, "d33f_pm_per_V": {"r²SCAN+rVV10": -5.23, "r²SCAN": -5.76, "PBEsol": -4.96, "LDA": -5.08, "HSE06": -4.84}, "C11_C22_C33_GPa": {"r²SCAN+rVV10": [335, 369, 362], "r²SCAN": [282, 360, 360], "PBEsol": [329, 358, 351], "LDA": [379, 379, 363], "HSE06": [259, 370, 369]}, "C23_C13_C12_GPa": {"r²SCAN+rVV10": [117, 93, 125], "r²SCAN": [110, 71, 100], "PBEsol": [117, 97, 127], "LDA": [127, 118, 154], "HSE06": [114, 63, 94]}, "C44_C55_C66_GPa": {"r²SCAN+rVV10": [83, 82, 117], "r²SCAN": [81, 72, 110], "PBEsol": [77, 77, 112], "LDA": [82, 88, 122], "HSE06": [80, 61, 101]}, "Hill_bulk_and_shear_moduli_GPa": {"r²SCAN+rVV10": [192, 103], "r²SCAN": [171, 98], "PBEsol": [191, 98], "LDA": [213, 105], "HSE06": [167, 93]}, "gap_eV": {"r²SCAN+rVV10": 2.1, "r²SCAN": 2.15, "PBEsol": 1.84, "LDA": 1.81, "HSE06": 3.41}, "lattice_constants_A": {"r²SCAN+rVV10": [5.267, 5.051, 5.077], "r²SCAN": [5.286, 5.063, 5.092], "PBEsol": [5.252, 5.042, 5.066], "LDA": [5.206, 5.006, 5.025], "HSE06": [5.296, 5.052, 5.084]}, "what_explains_them_in_r²SCAN+rVV10": {"volume_per_cation_site_A3": 33.76, "density_g_per_cm3": 5.965, "by_element": {"Mg": {"coordination": 6.2, "bond_A": 2.164, "bader_charge_e": 1.78, "mean_born_charge_e": 2.44, "shift_against_O_pm_per_MV_per_cm": 1.1, "shift_against_O_pm_per_percent_of_strain": -1.51}, "Zr": {"coordination": 6.7, "bond_A": 2.142, "bader_charge_e": 2.69, "mean_born_charge_e": 5.38, "shift_against_O_pm_per_MV_per_cm": 0.98, "shift_against_O_pm_per_percent_of_strain": -1.27}, "Mo": {"coordination": 6.0, "bond_A": 1.956, "bader_charge_e": 2.85, "mean_born_charge_e": 6.51, "shift_against_O_pm_per_MV_per_cm": 1.19, "shift_against_O_pm_per_percent_of_strain": -1.8}, "O": {"coordination": 3.3, "bond_A": 2.132, "bader_charge_e": -1.33, "mean_born_charge_e": -2.66}}, "largest_shear_stress_that_the_held_shape_leaves_GPa": 0.6, "anions'_mean_polar_shift_A": 0.28, "effective_polar_frequency_per_cm": 297, "ions'_part_of_the_permittivity_33": {"linear": 24.6, "between fields of ±1 MV/cm": 24.6}, "with_the_ions_clamped": {"e33_C_per_m2": 0.65, "C33_GPa": 424}, "ions'_part_of_e33_C_per_m2": {"linear": -2.55, "between strains of ±0.5%": -2.55}}}, "tetragonal (P4₂/nmc)": {"mean_static_permittivity": {"r²SCAN+rVV10": 44.1, "r²SCAN": 49.3, "PBEsol": 47.5, "LDA": 38.9, "HSE06": 46.3}, "static_permittivity's_principal_values": {"r²SCAN+rVV10": [19.6, 55.1, 57.6], "r²SCAN": [19.4, 61.9, 66.7], "PBEsol": [21.2, 59.2, 62.1], "LDA": [22.0, 46.7, 48.0], "HSE06": [19.9, 58.1, 61.0]}, "mean_optical_permittivity": {"r²SCAN+rVV10": 5.11, "r²SCAN": 5.08, "PBEsol": 5.59, "LDA": 5.61, "HSE06": 4.72}, "Hill_bulk_and_shear_moduli_GPa": {"r²SCAN+rVV10": [190, 66]}, "gap_eV": {"r²SCAN+rVV10": 2.64, "r²SCAN": 2.65, "PBEsol": 2.36, "LDA": 2.34, "HSE06": 3.88}, "lattice_constants_A": {"r²SCAN+rVV10": [5.198, 5.082, 5.08], "r²SCAN": [5.224, 5.093, 5.091], "PBEsol": [5.176, 5.07, 5.068], "LDA": [5.106, 5.031, 5.032], "HSE06": [5.201, 5.077, 5.074]}, "share_of_Hf_and_Zr_with_eight_bonds_of_those_that_vacancies_allow": {"r²SCAN+rVV10": 1.0, "r²SCAN": 0.93, "PBEsol": 1.0, "LDA": 1.0, "HSE06": 0.97}, "what_explains_them_in_r²SCAN+rVV10": {"volume_per_cation_site_A3": 33.55, "density_g_per_cm3": 6.002, "by_element": {"Mg": {"coordination": 5.8, "bond_A": 2.137, "bader_charge_e": 1.78, "mean_born_charge_e": 2.34, "shift_against_O_pm_per_MV_per_cm": 2.5}, "Zr": {"coordination": 6.6, "bond_A": 2.151, "bader_charge_e": 2.7, "mean_born_charge_e": 5.45, "shift_against_O_pm_per_MV_per_cm": 2.09}, "Mo": {"coordination": 4.0, "bond_A": 1.8, "bader_charge_e": 2.81, "mean_born_charge_e": 5.83, "shift_against_O_pm_per_MV_per_cm": 1.35}, "O": {"coordination": 3.2, "bond_A": 2.129, "bader_charge_e": -1.34, "mean_born_charge_e": -2.68}}, "largest_shear_stress_that_the_held_shape_leaves_GPa": 0.3, "anions'_mean_tetragonal_shift_along_a_b_c_A": [0.26, 0.04, 0.05], "effective_polar_frequency_per_cm": 220, "ions'_part_of_the_permittivity_33": {"linear": 51.4, "between fields of ±1 MV/cm": 51.5}}}, "monoclinic (P2₁/c)": {"mean_static_permittivity": {"r²SCAN+rVV10": 20.5, "r²SCAN": 20.8, "PBEsol": 21.4, "LDA": 20.2, "HSE06": 20.0}, "static_permittivity's_principal_values": {"r²SCAN+rVV10": [16.5, 21.5, 23.3], "r²SCAN": [16.8, 21.8, 23.7], "PBEsol": [17.3, 22.3, 24.5], "LDA": [16.4, 21.1, 23.1], "HSE06": [16.4, 20.8, 22.8]}, "mean_optical_permittivity": {"r²SCAN+rVV10": 4.98, "r²SCAN": 4.93, "PBEsol": 5.41, "LDA": 5.41, "HSE06": 4.55}, "Hill_bulk_and_shear_moduli_GPa": {"r²SCAN+rVV10": [161, 89]}, "gap_eV": {"r²SCAN+rVV10": 2.06, "r²SCAN": 2.04, "PBEsol": 1.75, "LDA": 1.77, "HSE06": 3.19}, "lattice_constants_A": {"r²SCAN+rVV10": [5.282, 5.117, 5.218], "r²SCAN": [5.328, 5.144, 5.209], "PBEsol": [5.288, 5.118, 5.198], "LDA": [5.23, 5.075, 5.168], "HSE06": [5.323, 5.141, 5.182]}, "what_explains_them_in_r²SCAN+rVV10": {"angles_deg": [90.0, 90.0, 99.0], "volume_per_cation_site_A3": 34.82, "density_g_per_cm3": 5.784, "by_element": {"Mg": {"coordination": 6.0, "bond_A": 2.14, "bader_charge_e": 1.78, "mean_born_charge_e": 2.41, "shift_against_O_pm_per_MV_per_cm": 0.69}, "Zr": {"coordination": 6.7, "bond_A": 2.138, "bader_charge_e": 2.68, "mean_born_charge_e": 5.32, "shift_against_O_pm_per_MV_per_cm": 0.58}, "Mo": {"coordination": 5.9, "bond_A": 1.956, "bader_charge_e": 2.84, "mean_born_charge_e": 6.43, "shift_against_O_pm_per_MV_per_cm": 0.62}, "O": {"coordination": 3.4, "bond_A": 2.13, "bader_charge_e": -1.33, "mean_born_charge_e": -2.63}}, "largest_shear_stress_that_the_held_shape_leaves_GPa": 0.2, "effective_polar_frequency_per_cm": 344, "ions'_part_of_the_permittivity_33": {"linear": 16.4, "between fields of ±1 MV/cm": 16.5}}}}, "changes": {"from": "ZrO2, stress-free", "the polar phase's mean static permittivity": {"r²SCAN+rVV10": 1.6, "r²SCAN": 2.4, "PBEsol": 1.5, "LDA": 1.2, "HSE06": 1.8, "methods_agree_on_the_sign": "yes"}, "the polar phase's e33, in C/m²": {"r²SCAN+rVV10": -0.23, "r²SCAN": -0.57, "PBEsol": -0.18, "LDA": -0.07, "HSE06": -0.37, "methods_agree_on_the_sign": "yes"}, "the polar phase's d33 with its plane clamped, in pm/V": {"r²SCAN+rVV10": -0.8, "r²SCAN": -1.86, "PBEsol": -0.67, "LDA": -0.32, "HSE06": -1.28, "methods_agree_on_the_sign": "yes"}, "the tetragonal phase's mean static permittivity": {"r²SCAN+rVV10": -4.6, "r²SCAN": -7.5, "PBEsol": -4.0, "LDA": -1.3, "HSE06": -6.0, "methods_agree_on_the_sign": "yes"}, "the monoclinic phase's mean static permittivity": {"r²SCAN+rVV10": 0.7, "r²SCAN": 0.7, "PBEsol": 0.8, "LDA": 0.7, "HSE06": 0.8, "methods_agree_on_the_sign": "yes"}}, "r²SCAN+rVV10_structure_of_the_polar_phase": {"cell_A": [[10.534, 0.0, 0.0], [0.0, 10.102, 0.0], [0.0, 0.0, 10.154]], "fractional_positions": {"Mg": "0.9838 0.9964 0.9940", "Zr": "0.9830 0.9905 0.5020; 0.0169 0.7627 0.7540; 0.0137 0.7630 0.2485; 0.9859 0.4921 0.9989; 0.9876 0.4910 0.4979; 0.0166 0.2525 0.7472; 0.0167 0.2527 0.2429; 0.7686 0.9888 0.7544; 0.7692 0.9936 0.2484; 0.7408 0.7638 0.0091; 0.7337 0.7604 0.5003; 0.7659 0.4921 0.2487; 0.7336 0.2526 0.0031; 0.7381 0.2570 0.4979; 0.4861 0.9899 0.9995; 0.4843 0.9949 0.5003; 0.5092 0.7602 0.7460; 0.5153 0.7599 0.2507; 0.4838 0.4921 0.0020; 0.4833 0.4951 0.4980; 0.5155 0.2571 0.7526; 0.5144 0.2596 0.2518; 0.2625 0.9899 0.7537; 0.2641 0.9902 0.2482; 0.2322 0.7613 0.0012; 0.2317 0.7582 0.4990; 0.2657 0.4894 0.7507; 0.2634 0.4916 0.2488; 0.2306 0.2541 0.0014; 0.2358 0.2576 0.4984", "Mo": "0.7680 0.4897 0.7504", "O": "0.8644 0.8451 0.8715; 0.8825 0.8536 0.6247; 0.8656 0.8575 0.3767; 0.8796 0.8527 0.1275; 0.9277 0.5802 0.8077; 0.8102 0.5846 0.5833; 0.9302 0.5937 0.3246; 0.8174 0.5893 0.0678; 0.8533 0.3634 0.8653; 0.8857 0.3586 0.6252; 0.8646 0.3577 0.3726; 0.8851 0.3565 0.1189; 0.9302 0.0919 0.8158; 0.8148 0.0895 0.5714; 0.9328 0.0923 0.3258; 0.8171 0.0927 0.0746; 0.6175 0.8801 0.8749; 0.6335 0.8950 0.6256; 0.6160 0.8933 0.3764; 0.6329 0.8971 0.1261; 0.6902 0.6358 0.8088; 0.5649 0.6625 0.5678; 0.6833 0.6592 0.3212; 0.5705 0.6592 0.0692; 0.6197 0.3986 0.8712; 0.6476 0.3994 0.6329; 0.6153 0.3950 0.3786; 0.6334 0.3929 0.1256; 0.6797 0.1550 0.8247; 0.5664 0.1663 0.5695; 0.6830 0.1612 0.3201; 0.5646 0.1609 0.0695; 0.3660 0.8542 0.8742; 0.3825 0.8570 0.6247; 0.3652 0.8564 0.3749; 0.3871 0.8554 0.1238; 0.4357 0.5914 0.8201; 0.3161 0.5925 0.5721; 0.4324 0.5913 0.3201; 0.3177 0.5910 0.0700; 0.3673 0.3556 0.8748; 0.3899 0.3590 0.6244; 0.3650 0.3581 0.3747; 0.3828 0.3552 0.1253; 0.4351 0.0872 0.8181; 0.3162 0.0903 0.5702; 0.4345 0.0908 0.3210; 0.3192 0.0871 0.0675; 0.1175 0.8945 0.8767; 0.1319 0.8929 0.6266; 0.1145 0.8951 0.3770; 0.1396 0.8853 0.1310; 0.1784 0.6546 0.8221; 0.0633 0.6599 0.5702; 0.1811 0.6580 0.3221; 0.0642 0.6578 0.0689; 0.1115 0.3903 0.8731; 0.1379 0.3940 0.6223; 0.1143 0.3921 0.3722; 0.1336 0.3969 0.1222; 0.1863 0.1617 0.8163; 0.0665 0.1603 0.5686; 0.1855 0.1597 0.3195; 0.0713 0.1581 0.0720"}}, "run_times": ["one phase's search with PET-MAD, and its r²SCAN+rVV10 relaxations in our DFT code, 6 runs (96 atoms): 224 to 516 s each on 8 vCPUs (AMD EPYC, Intel Xeon).", "r²SCAN+rVV10 relaxations and responses to fields and strains, for 3 phases, in our DFT code (96 atoms): 3,009 s on 16 vCPUs (Intel Xeon).", "the phases relaxed again in r²SCAN, in our DFT code, with steps from PET-MAD (96 atoms): 218 s on 8 vCPUs (Intel Xeon).", "r²SCAN relaxations and responses to fields and strains, for 3 phases, in our DFT code (96 atoms): 1,394 s on 16 vCPUs (AMD EPYC).", "the phases relaxed again in PBEsol, in our DFT code, with steps from PET-MAD (96 atoms): 163 s on 8 vCPUs (Intel Xeon).", "PBEsol relaxations and responses to fields and strains, for 3 phases, in our DFT code (96 atoms): 2,634 s on 16 vCPUs (Intel Xeon).", "the phases relaxed again in LDA, in our DFT code, with steps from PET-MAD (96 atoms): 122 s on 8 vCPUs (Intel Xeon).", "LDA relaxations and responses to fields and strains, for 3 phases, in our DFT code (96 atoms): 1,044 s on 16 vCPUs (AMD EPYC).", "HSE06 relaxations and responses to fields and strains, for 3 phases, in our DFT code (96 atoms): 11,810 s on 16 vCPUs (AMD EPYC)."]}